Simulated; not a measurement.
{"formula": "Cs2TaCl6", "space_group": "Fm-3m", "property": "surface energy and band edges", "of": {"face": "(1 1 1)", "termination": "Cs, with 3 Cl at 0.12 Å beneath it as cut"}, "method": {"name": "r²SCAN+rVV10 on a slab, with HSE06 for the band edges that are marked so", "program": "dft", "known_error": "Magnets with a gap are untested, and on ten faces of other crystals ionisation energies were on average 0.8 eV too low in r²SCAN and 0.4 eV off in HSE06, and up to 1.7 and 1.1 too low."}, "notes": ["The slab was started in the crystal's magnetic order, and no other was tried at the face.", "The band edges given are the crystal's own.", "The surface stress is rough: in our test on one face of a metal, it went from 0.8 to 1.9 N/m with the mesh and the thickness.", "The moments are sizes, for each element's outermost atoms, however deep those lie. Each is within a sphere whose radius is about 0.4 of its atom's shortest bond, so a change in that bond at the face changes the value by that alone.", "The cut breaks 13.2 Cs–Cl (3.60 Å) bonds per nm², for the two new faces together.", "The slab's atoms weren't shaken in DFT, so any distortion that orders the orbitals at the face may have been missed. In our tests with a U on six faces whose ions have a choice of orbitals, shaking lowered two surface energies, by 12 and 23%.", "The slab is bare and stoichiometric. A learned potential (PET-OMat) chose its cut and starting positions, from which r²SCAN+rVV10 relaxed it, with its middle held. A reconstruction may have been missed.", "The values leave out spin–orbit coupling.", "The remaining notes are on the crystal's structure and ground state.", "Without a U, the gap in r²SCAN+rVV10 of a compound with moments on an open d shell can be several times too narrow.", "The magnetic orders were compared without spin–orbit coupling, which is strong on Ta, and can change which is lowest.", "r²SCAN+rVV10 can choose the wrong magnetic order, or give one to a crystal that really has none."], "caution": "Some of these results are doubtful; see the notes after them.", "structure": {"cell": {"a": 10.217}, "sites": [["Cs", "8c", 0.25, 0.25, 0.25], ["Ta", "4a", 0, 0, 0], ["Cl", "24e", 0.2365, 0, 0]], "relaxed_in": "r²SCAN+rVV10", "starting_structure": "a measured one from the Crystallography Open Database", "slab": {"atoms": 27, "thickness_A": 17.6, "surface_cell": {"a": 7.25, "b": 7.25, "gamma": 120.0}}}, "values": {"surface_energy_J_per_m2": 0.2, "ionisation_energy_eV": 3.91, "electron_affinity_eV": 3.53, "ionisation_energy_hse06_eV": 4.51, "electron_affinity_hse06_eV": 3.15, "work_function_eV": 3.68, "gap_at_face_eV": 0.0, "tensile_surface_stress_averaged_over_directions_N_per_m": 0.2, "outer_atoms_move_out_from_slab_middle_A": {"Cs": -0.09}, "moment_within_spheres_of_topmost_atoms_μB": {"Ta": 0.56}, "their_moment_within_spheres_in_the_crystal_μB": {"Ta": 0.55}}, "ground_state": {"method": "r²SCAN+rVV10", "program": "dft", "energy_above_hull_meV_per_atom": 0, "magnetic_order": "ferromagnetic"}, "notes_on_the_results": {"notes": ["Those differ slightly, which adds to the error of any difference between the runs, and can by itself fail a check.", "The slab has no gap. That may be because its faces have states of their own, but also because its d or f electrons have filled other orbitals than in the crystal, so all its values are doubtful.", "HSE06 was run on a mesh that is coarse for a slab with no gap, so its band edges are less sure.", "The remaining notes are on the crystal's structure and ground state.", "A distortion to a lower symmetry strains the crystal by up to 0.8% and shifts atoms by up to 0.03 Å, which is averaged out in the structure that is given."]}, "run_times": {"this_property": ["The learned potential PET-OMat, first guess at the structure, which DFT may not use (9 atoms): 12 s on 4 vCPUs (AMD EPYC).", "The learned potential PET-OMat, screening and relaxations of candidate slabs, 3 runs (at most 96 atoms): from 39 s (1 face) to 3.2 min (8 faces) on 16 vCPUs, summing to 6.1 min.", "r²SCAN+rVV10 relaxation in a fixed cell (18 atoms, 16 k-points, spin-polarised, cell with vacuum, 7 steps): 3.1 min on 16 vCPUs (Intel Xeon).", "r²SCAN+rVV10 relaxation in a fixed cell, 6 runs (spin-polarised, cell with vacuum): from 17 s (18 atoms, 25 k-points, 4 steps) to 6.5 min (72 atoms, 8 k-points, 5 steps) on 16 vCPUs, summing to 16 min.", "r²SCAN+rVV10 single point, 9 runs (spin-polarised): from 20 s (18 atoms, 64 k-points, cell with vacuum) to 5.5 min (72 atoms, 8 k-points, cell with vacuum) on 16 vCPUs (AMD EPYC), summing to 12 min.", "r²SCAN+rVV10 single point, 3 runs (spin-polarised): from 27 s to 34 s (both of those: 9 atoms, 120 k-points) on 4 vCPUs (AMD EPYC), summing to 90 s.", "HSE06 single point with band energies (9 atoms, 3×3×3 k-mesh, bands at 2 k-points, spin-polarised): 23 s on 16 vCPUs (AMD EPYC).", "r²SCAN+rVV10 single point with band energies, 2 runs (9 atoms, bands at 1 k-point, spin-polarised): 8 s (3×3×3 k-mesh) and 9 s (4×4×4 k-mesh) on 4 vCPUs (AMD EPYC).", "r²SCAN+rVV10 single point with band energies, 2 runs (spin-polarised, cell with vacuum): 2.4 min (45 atoms, 12 k-points, bands at 14 k-points) and 6.0 min (72 atoms, 8 k-points, bands at 17 k-points) on 16 vCPUs (AMD EPYC).", "HSE06 single point, 3 runs (spin-polarised, cell with vacuum): from 2.7 min (18 atoms, 9 k-points) to 7.6 min (45 atoms, 3 k-points) on 16 vCPUs, summing to 15 min.", "Together these used 16 vCPU-hours.", "These runs were for 3 cuts of its faces together."]}}